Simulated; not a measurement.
{"formula": "La2IrPd3Al4", "space_group": "P-4m2", "property": "Mössbauer parameters", "of": {"nucleus": "193Ir"}, "method": {"name": "r²SCAN", "program": "dft", "known_error": "These runs use's own PAW data, which differ from the ground state's."}, "notes": ["Spin–orbit coupling is left out, which can move the gradients at and beside Ir. In our tests it moved some heavy elements' by next to nothing, and Bi's in Bi₂Se₃ by over half."], "structure": {"cell": {"a": 4.354, "c": 10.252}, "sites": [["La", "2g", 0, 0.5, 0.2446], ["Ir", "1a", 0, 0, 0], ["Pd", "1b", 0.5, 0.5, 0], ["Pd", "2g", 0, 0.5, 0.6307], ["Al", "1c", 0.5, 0.5, 0.5], ["Al", "1d", 0, 0, 0.5], ["Al", "2g", 0, 0.5, 0.8796]], "relaxed_in": "r²SCAN", "starting_structure": "a calculated one from the Alexandria database"}, "values": {"sites": {"Ir": {"isomer_shift_mm_per_s": 0.79, "quadrupole_splitting_mm_per_s": 1.08, "Vzz_1e21_V_per_m2": 7.03, "asymmetry": 0, "Vzz_axis": "along c"}}}, "ground_state": {"method": "r²SCAN", "program": "dft", "energy_above_hull_meV_per_atom": 11, "magnetic_order": "none"}, "notes_on_the_results": {"notes": ["The parameters are for atoms at rest. Velocities are for the γ ray of 73 keV. The splitting has the sign of eQVzz, for the ground level's tabulated quadrupole moment Q of +751 mb (Stone, IAEA, INDC(NDS)-0833, 2021).", "By Löwdin's projections in the DFT code, Ir's d orbitals hold 8.18 electrons, and dxy + dx²−y² − (dxz + dyz)/2 − dz² is −0.14, with z along the axis of Vzz. These counts move charge from anions to cations, so they compare only between sites with like neighbours, and to about 0.03 electron. A positive imbalance makes Vzz more positive, but uneven p orbitals, which aren't counted, often outweigh it.", "The isomer shift is against Ir metal, from the density at the nucleus by a straight line that is fitted to the measured shifts of 7 sites. So few sites make the known error itself unsure, and five of them are complex ions, which we calculated in salts of our own choice."]}, "run_times": {"this_property": ["r²SCAN single point with electric field gradients (10 atoms, 2,028 k-points): 3.6 min on 4 vCPUs (Intel Xeon).", "r²SCAN single point with electric field gradients on a coarser k-mesh as a check (10 atoms, 968 k-points): 1.7 min on 4 vCPUs (Intel Xeon).", "r²SCAN single point (10 atoms, 432 k-points): 27 s on 4 vCPUs (AMD EPYC).", "Together these used 23 vCPU-minutes."]}}